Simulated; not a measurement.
{"formula": "Au3In2Si", "space_group": "Cmcm", "property": "electric field gradients and quadrupole couplings", "method": {"name": "r²SCAN", "program": "dft", "known_error": "These runs use's own PAW data, which differ from the ground state's."}, "notes": ["The gradients are for atoms at rest. Vzz is the tensor's principal value of largest size. A coupling is the size of eQVzz/h, for the isotope's tabulated quadrupole moment Q (Stone, IAEA, INDC(NDS)-0833, 2021). A site's number counts its element's sites in the structure's order.", "Spin–orbit coupling is left out, which can move the gradients at and beside Au and In. In our tests it moved some heavy elements' by next to nothing, and Bi's in Bi₂Se₃ by over half."], "caution": "Some of these results are doubtful; see the notes after them.", "values": {"sites": {"Au1": {"Vzz_1e21_V_per_m2": -14.7, "asymmetry": 0.0, "Vzz_axis": "at 35° to its shortest bond (to Si)", "isotope": "197Au", "quadrupole_coupling_size_MHz": 194, "highest_NQR_line_MHz": 97.2}, "Au2": {"Vzz_1e21_V_per_m2": -14.5, "asymmetry": 0.3, "Vzz_axis": "at 50° to its shortest bond (to Si)", "isotope": "197Au", "quadrupole_coupling_size_MHz": 192, "highest_NQR_line_MHz": 97.6}, "In": {"Vzz_1e21_V_per_m2": -3.79, "asymmetry": 0.82, "isotope": "115In", "quadrupole_coupling_size_MHz": 70.8, "highest_NQR_line_MHz": 11.1}, "Si": {"Vzz_1e21_V_per_m2": -1.53, "asymmetry": 0.84}}}, "structure": {"cell": {"a": 12.469, "b": 6.955, "c": 5.658}, "sites": [["Au", "4a", 0, 0, 0], ["Au", "8e", 0.3632, 0, 0], ["In", "8g", 0.1812, 0.1514, 0.25], ["Si", "4c", 0, 0.689, 0.25]], "relaxed_in": "r²SCAN", "starting_structure": "a calculated one from the Alexandria database"}, "ground_state": {"method": "r²SCAN", "program": "dft", "energy_above_hull_meV_per_atom": 40, "magnetic_order": "none"}, "notes_on_the_results": {"notes": ["At Au1, a coarser mesh of k-points changes the gradient by 6%.", "By Löwdin's projections in the DFT code, Au1's d orbitals hold 9.59 electrons, and dxy + dx²−y² − (dxz + dyz)/2 − dz² is +0.05, with z along the axis of Vzz; Au2's d orbitals hold 9.59 electrons, and dxy + dx²−y² − (dxz + dyz)/2 − dz² is +0.02, with z along the axis of Vzz. These counts move charge from anions to cations, so they compare only between sites with like neighbours, and to about 0.03 electron. A positive imbalance makes Vzz more positive, but uneven p orbitals, which aren't counted, often outweigh it.", "The gradient at Au1 and Au2 is less sure than the known error says. Those of linear gold(I) were 11 to 38% too small, and those of square-planar gold(III) up to 1.9 mm/s off, most of all where the measured one is near zero.", "At In and Si, a coarser mesh of k-points may change the gradient by up to a quarter, or by 0.04 × 10²¹ V/m² where it is small.", "Where the asymmetry is near 1, Vzz's sign and axis say little."]}, "run_times": {"this_property": ["r²SCAN single point with electric field gradients (12 atoms, 891 k-points): 72 s on 4 vCPUs (Intel Xeon).", "r²SCAN single point with electric field gradients on a coarser k-mesh as a check (12 atoms, 360 k-points): 23 s on 4 vCPUs (Intel Xeon).", "r²SCAN single point (12 atoms, 360 k-points): 15 s on 16 vCPUs (AMD EPYC).", "Together these used 10 vCPU-minutes."]}}